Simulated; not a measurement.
{"property": "formation energy and charge levels of a defect in a 2D semiconductor or insulator", "host": "monolayer HfS₂ (1T)", "formula": "HfS2", "defect": "an adatom of C", "symbol": "C_ad", "series": ["Adatoms on monolayer HfS₂, with what is put in changing", "Monolayers with C as an adatom, with the host changing"], "method": "Plane-wave PAW DFT in our DFT code, on a free-standing monolayer that repeats only in its plane, with no symmetry and no vibrations. r²SCAN+rVV10 made 106 rough relaxations in a cell of 36 sites at one k-point, from different sites, remade bonds, random moves and net spins, and from the lowest neutral shapes among 120 relaxations in the learned potential PET-MAD and in another. r²SCAN+rVV10 relaxed the lowest few at each charge in the main cell of 108 sites at Γ, and HSE06, which has no dispersion here, relaxed the lowest few of those, and each charge's shape at the next. r²SCAN+rVV10 also tried HSE06's lowest. rev-vdW-DF2 relaxed only r²SCAN+rVV10's lowest, or failing that HSE06's. Each of these three functionals has its own lattice, which is held. Forces were brought under 0.025 eV/Å. The charges from −2 to +2 were tried. The screened hybrid is a single point on HSE06's structure. It is r²SCAN with a share of exact exchange that follows the sheet's calculated screening, from 10% at short range to 100% at long range. Spin–orbit coupling is only in the values that name it, which are single points with any moment along the normal. Each listed charge's lowest state in the main cell was tested by our DFT code's search for lower electronic states. A charged cell is corrected to a lone defect by our own form of the dielectric-slab correction (after Komsa and others, Phys. Rev. X 4, 031044), with r²SCAN+rVV10's static polarisabilities and the far atoms' potentials.", "lab_check_and_known_error": "This kind missed its lab check for levels, sites and ionisation energies, and passed it for the type of doping. The levels were measured by tunnelling in Mo and W dichalcogenides on substrates, while these sheets are free, and are themselves uncertain by 0.1 to 0.35 eV. With spin–orbit shifts added, HSE06's one-electron levels missed 21 measured depths by 0.30 eV on average (14% of the gap, against a mark of 10%), mostly by being shallower, and ordered 87% of clearly different pairs rightly. Its charge transition levels missed 12 by 0.29 eV (15%), the screened hybrid's by 0.27 (14%), and both ordered only 55% rightly. HSE06 had the measured type of doping in 24 of 26 cases, and the site, shape or spin in 10 of 14, some of them measured on thicker crystals, and two hosts' ionisation energies missed by 3% on average. Before doubtful measurements were set aside those were 25 of 29, 10 of 15 and, for three hosts, 6%. No formation energy was checked against a measurement. In r²SCAN+rVV10, and mostly in Mo and W dichalcogenides, a cell about twice as large moved formation energies and levels by 0.02 eV on average (under 1% of the mean energy or gap), though a shallow carrier's can move by 0.2. In that functional VASP repeated 49 formation energies to 0.02 eV on average (0.7% of their mean size), and 99 levels to under 0.01 eV (0.3% of the gap). In 59 cases from across this kind, a search with three times the starts found an HSE06 state that was over 0.1 eV lower (4% of a typical gap) at 10 of 195 charges, by up to 0.85 eV, though at none in a Mo or W dichalcogenide.", "definitions": "A defect counts as named while its guests stay near their sites and no other atom leaves its own by most of a bond. Other defects of the same atoms, such as swaps, weren't searched in full. Charge transition levels are thermodynamic, between the lowest shapes and spins found at each charge, and include the weakly screened energy of charging a sheet in vacuum. Of the band gaps, only the screened hybrid's and G₀W₀'s have that energy too, so a level just beyond another method's edge (a negative depth) can be inside a free sheet's gap. The screened hybrid's depths can be a few tenths of an eV too large, as its gap is mostly wider than G₀W₀'s and lacks spin–orbit coupling. A substrate or a dielectric would narrow the gap, and make donors and acceptors shallower. A carrier spreads over the cell if its mean weight on the outer half of the atoms is over 60% of that on all. A charge that is only such a carrier isn't counted, and a method that doesn't hold a charge has no value for its levels. A defect that is positive at mid-gap acts as a donor, and one that is negative as an acceptor, while a neutral one may still be a deep trap. There two charges are given where a level lies within 0.1 eV, and a neutral defect's spread carrier counts as given up. The screening length is 2π times the in-plane polarisability. One-electron levels are Kohn–Sham eigenvalues above that method's valence band, aligned by the far atoms with no charge correction. They're among the ten bands on either side of the last filled one, less those that spread over the cell. Without spin or spin–orbit coupling each holds two electrons. HSE06's solid reservoirs have r²SCAN+rVV10's cells, which are scaled to its own minimum unless they hold layers, chains or molecules. In a limit that is rich in one of the host's elements, the monolayer sets the other's, and no further compound is considered. A method in which the monolayer is unstable against its elements has no such limits. Heights count from the bent sheet, and nearest atoms are in Å from the defect's middle, with z along the normal. Moments are Hirshfeld's. A small v is a vacancy.", "notes": ["In HSE06 and r²SCAN+rVV10 neutral C_ad is metastable, since the same atoms are lower as another defect, which is described at the end. No barrier between them was calculated, and no other neutral value is of that form.", "At the charge +2 the atoms ended as another defect than HSE06's, or didn't settle, in rev-vdW-DF2, so those values are left out.", "At the charge +1 the atoms ended as another defect than HSE06's, or didn't settle, in r²SCAN+rVV10, rev-vdW-DF2 and r²SCAN+rVV10 with spin–orbit coupling, so those values are left out.", "In HSE06 the level to the charge -1 lies well inside the conduction band, and isn't listed.", "At the charge -2, HSE06 didn't hold a further electron at the defect, though a run held it with the same atoms as another defect."], "host_values": {"lattice_constants_Å": {"HSE06": [3.649], "r²SCAN+rVV10": [3.633], "rev-vdW-DF2": [3.629]}, "bonds_in_HSE06_Å": {"Hf–S": [2.55]}, "band_gap_eV": {"HSE06": 2.18, "screened hybrid": 3.05, "r²SCAN+rVV10": 1.63, "rev-vdW-DF2": 1.22, "r²SCAN+rVV10 with spin–orbit coupling": 1.56, "G₀W₀ from r²SCAN, on HSE06's structure": 3.04}, "valence_band_from_the_vacuum_eV": {"HSE06": -7.06, "screened hybrid": -7.5, "r²SCAN+rVV10": -6.71, "rev-vdW-DF2": -6.52, "r²SCAN+rVV10 with spin–orbit coupling": -6.64}, "static_screening_length_in_r²SCAN+rVV10_Å": 101.8, "carriers_trapped_by_the_perfect_sheet": {"about": "In the same cells and methods, the sheet with no defect was searched for a pair of holes or of electrons that traps itself, from joined atoms and broken bonds, and in HSE06 for a single carrier, from a few distortions. A positive depth means that they are lower trapped than in the band, and a negative one that the state is metastable. No barrier to trapping was calculated, and none of this was checked against a measurement.", "states": [{"carriers": "two holes", "structure_in_HSE06": "Of the host's atoms, these have drawn together: S–S from 3.65 to 2.09 Å. Of the host's atoms, these have drawn apart: Hf–S from 2.55 to 3.66 Å (×2). The sheet bends by 0.2 Å across the cell.", "transition": "(+2/0)", "above_the_valence_band_eV": {"HSE06": -0.27, "screened hybrid": 0.06, "r²SCAN+rVV10": -0.7}}]}, "formation_energy_eV_per_formula_unit": {"HSE06": -5.32, "r²SCAN+rVV10": -5.21, "rev-vdW-DF2": -4.72}}, "formation_energy_when_neutral_eV": {"caution": "Some of these results are doubtful; see the notes after them.", "from graphite": {"HSE06": 4.52, "r²SCAN+rVV10": 4.51, "rev-vdW-DF2": 4.15}, "notes_on_the_results": {"caution": ["At the charge 0 the same atoms were 0.6 eV lower as another defect, in HSE06, which isn't counted."]}}, "energy_released_as_the_free_neutral_atom_joins_the_sheet_eV": {"HSE06": 3.17, "r²SCAN+rVV10": 3.2, "rev-vdW-DF2": 3.67}, "charge_with_the_Fermi_level_at_mid_gap": {"HSE06": "0", "screened hybrid": "0"}, "charges_stable_within_the_gap": {"HSE06": [2, 1, 0], "screened hybrid": [2, 1, 0]}, "charge_transition_levels": [{"transition": "(+2/+1)", "caution": "Some of these results are doubtful; see the notes after them.", "from_the_vacuum_eV": {"HSE06": -6.6, "screened hybrid": -6.66}, "above_the_valence_band_eV": {"HSE06": 0.46, "screened hybrid": 0.83}, "below_the_conduction_band_eV": {"HSE06": 1.72, "screened hybrid": 2.22}, "notes_on_the_results": {"caution": ["At the charge +2 the same atoms were 0.4 eV lower as another defect, in HSE06, which isn't counted. At the charge +1 the same atoms were 1.3 eV lower as another defect, in r²SCAN+rVV10, which isn't counted."]}}, {"transition": "(+1/0)", "caution": "Some of these results are doubtful; see the notes after them.", "from_the_vacuum_eV": {"HSE06": -6.08, "screened hybrid": -6.1}, "above_the_valence_band_eV": {"HSE06": 0.98, "screened hybrid": 1.39}, "below_the_conduction_band_eV": {"HSE06": 1.2, "screened hybrid": 1.66}, "notes_on_the_results": {"caution": ["At the charge +1 the same atoms were 1.3 eV lower as another defect, in r²SCAN+rVV10, which isn't counted. At the charge 0 the same atoms were 0.6 eV lower as another defect, in HSE06, which isn't counted."]}}], "agreement_of_the_methods": "HSE06, r²SCAN+rVV10 and rev-vdW-DF2 agree on the sign of the formation energy from the elements, and span 0.37 eV, or 8% of the largest. HSE06 and screened hybrid agree on its charge at mid-gap. From the vacuum, the 2 functionals' (+2/+1) levels span 0.06 eV, or 3% of HSE06's gap. From the vacuum, the 2 functionals' (+1/0) levels span 0.02 eV, or 1% of HSE06's gap.", "states": [{"charge": 2, "method": "HSE06", "net_spin_μB": 0, "structure": "One S lies 0.30 Å outwards and 0.98 Å sideways from a site of S, with 1 C at 1.74 Å and 2 Hf at 2.65 and 2.78 Å. From it, that site's other neighbours are 1 Hf at 3.93 Å. One C lies 1.35 Å from the sheet's middle plane, bridging two atoms, with 2 S at 1.67 and 1.74 Å and 2 Hf at 2.32 and 2.55 Å. Of the host's atoms, these have drawn apart: Hf–S from 2.55 to 3.02 Å and Hf–S from 2.55 to 3.37 Å. The sheet bends by 0.2 Å across the cell.", "Bader_charges_e": ["S -0.38", "C -0.77"], "one_electron_levels_in_the_gap_eV": {"HSE06": ["1.56: empty, 52% on S, 26% on Hf, 22% on C"], "r²SCAN+rVV10 with spin–orbit coupling": ["0.84 (×2): empty"]}, "charge_correction_eV": 1.92, "nearest_atoms": ["S -0.31 -0.80 1.66", "C 0.31 0.80 1.33", "S 1.83 1.16 1.92", "Hf -0.61 2.46 0.00", "Hf 1.40 -0.76 -0.37", "Hf -2.46 -0.57 -0.09", "S -2.52 1.47 1.40", "Hf -0.52 -4.18 -0.33", "S -0.54 0.38 -1.54", "S -2.26 -2.73 -1.39", "S 3.07 -1.78 1.23", "S -2.23 -4.89 1.33", "S 1.26 -4.87 1.26", "S -4.11 -1.73 1.40", "S 1.26 -2.84 -1.59", "Hf 3.28 2.57 0.02", "S -0.55 4.52 1.46", "S 1.33 3.43 -1.29"]}, {"charge": 1, "method": "HSE06", "net_spin_μB": 1, "structure": "One C lies 1.32 Å from the sheet's middle plane, bridging two atoms, with 2 S at 1.73 and 1.76 Å and 2 Hf at 2.22 and 2.34 Å. Of the host's atoms, these have drawn apart: Hf–S from 2.55 to 3.24 Å and Hf–S from 2.55 to 3.82 Å. The sheet bends by 0.1 Å across the cell.", "largest_moments_μB": ["C 0.26", "S 0.20", "Hf 0.13", "S 0.08", "Hf 0.05"], "Bader_charges_e": ["C -0.83"], "one_electron_levels_in_the_gap_eV": {"HSE06": ["0.56: up, filled, 58% on S, 22% on C, 21% on Hf", "1.66: down, empty, 46% on S, 34% on Hf, 20% on C"]}, "charge_correction_eV": 0.48, "nearest_atoms": ["C 0.00 0.00 1.33", "S 1.57 0.43 1.91", "S -0.62 -1.60 1.71", "Hf -0.81 1.65 0.08", "Hf 1.11 -1.37 -0.21", "S -2.80 0.71 1.41", "S -0.83 -0.37 -1.55", "Hf -2.67 -1.34 -0.06", "Hf 3.00 1.77 0.08", "S 2.87 -2.52 1.30", "S -0.80 3.77 1.49", "S 1.08 2.69 -1.25"], "next_states_found": [{"higher_by_eV": {"HSE06": 1.26}, "net_spin_μB": 1, "structure": "One C lies 1.37 Å beyond the sheet's outer plane of atoms, leaning from its nearest atom, with 1 S at 1.67 Å."}]}, {"charge": 0, "method": "HSE06", "net_spin_μB": 0, "structure": "One C lies 1.29 Å from the sheet's middle plane, bridging two atoms, with 2 S at 1.76 and 1.78 Å and 2 Hf at 2.12 and 2.20 Å. Of the host's atoms, these have drawn apart: Hf–S from 2.55 to 3.61 Å.", "Bader_charges_e": ["C -0.91"], "one_electron_levels_in_the_gap_eV": {"HSE06": ["0.69: filled, 51% on S, 26% on Hf, 23% on C"], "r²SCAN+rVV10 with spin–orbit coupling": ["0.56 (×2): filled"]}, "nearest_atoms": ["C 0.00 0.00 1.31", "S -0.58 -1.61 1.74", "S 1.58 0.65 1.81", "Hf -0.65 1.70 0.22", "Hf 1.20 -1.16 -0.13", "S -2.74 0.83 1.45", "S -0.74 -0.19 -1.54", "Hf -2.53 -1.20 -0.04", "Hf 3.05 1.87 0.02", "S 3.01 -2.35 1.34"], "next_states_found": [{"higher_by_eV": {"HSE06": 0.96}, "net_spin_μB": 0, "structure": "One C lies 0.55 Å beyond the sheet's outer plane of atoms, bridging two atoms, with 2 S at 1.82 Å and 1 Hf at 2.11 Å. The sheet bends by 0.2 Å across the cell."}, {"higher_by_eV": {"HSE06": 1.12}, "net_spin_μB": 0, "structure": "One C lies 0.88 Å beyond the sheet's outer plane of atoms, with 1 S at 1.73 Å and 1 Hf at 2.21 Å."}]}], "lowest_neutral_shapes_of_the_search": [{"method": "r²SCAN+rVV10, roughly, in the small cell", "above_the_lowest_eV": 0.0, "net_spin_μB": 0, "structure": "One C lies 0.62 Å beyond the sheet's outer plane of atoms, bridging two atoms, with 2 S at 1.85 Å and 1 Hf at 2.15 Å."}, {"method": "r²SCAN+rVV10, roughly, in the small cell", "above_the_lowest_eV": 0.09, "net_spin_μB": 0, "structure": "One C lies 0.83 Å beyond the sheet's outer plane of atoms, with 1 S at 1.74 Å and 1 Hf at 2.20 Å."}], "the_same_neutral_atoms_as_another_defect": {"lower_by_eV": {"HSE06": 0.63, "r²SCAN+rVV10": 0.79}, "method": "HSE06", "net_spin_μB": 2, "structure": "One S lies 1.09 Å outwards and 0.55 Å sideways from a site of S, with 1 C at 1.63 Å and 1 Hf at 2.78 Å. From it, that site's other neighbours are 2 Hf at 3.56 Å. One C lies 0.36 Å inwards and 0.16 Å sideways from a site of S, with 1 S at 1.63 Å and 3 Hf at 2.31 (×2) and 2.38 Å."}, "run_times": ["r²SCAN+rVV10 single point in our DFT code (36 atoms): 14 s on 4 vCPUs (AMD EPYC).", "r²SCAN+rVV10 rough relaxations of the search, up to eight in turn, in our DFT code, 20 runs (37 atoms): 49 to 2,734 s each on 4 vCPUs (AMD EPYC, Intel Xeon).", "relaxations with a learned potential, and not DFT (37 atoms): 15 s on one shared H100.", "relaxations with the learned potential PET-MAD, and not DFT (37 atoms): 139 s on 16 vCPUs (AMD EPYC).", "r²SCAN+rVV10 single point in our DFT code, 6 runs (108 to 109 atoms): 43 to 206 s each on 16 vCPUs (AMD EPYC, Intel Xeon).", "r²SCAN+rVV10 relaxation in our DFT code, 14 runs (109 atoms): 61 to 972 s each on 16 vCPUs (AMD EPYC, Intel Xeon).", "HSE06 single point in our DFT code (108 atoms): 17 s on one H200.", "HSE06 relaxation in our DFT code, 14 runs (109 atoms): 316 to 3,424 s each on 16 vCPUs (AMD EPYC, AMD EPYC 9755, Intel Xeon).", "HSE06 relaxation in our DFT code, 2 runs (109 atoms): 14 to 20 s each on one H100.", "HSE06 relaxation in our DFT code, 3 runs (109 atoms): 12 to 23 s each on one H200.", "r²SCAN+rVV10 search for a lower electronic state in our DFT code, 5 runs (109 atoms): 414 to 1,081 s each on 16 vCPUs (Intel Xeon, Intel Xeon 6975P-C).", "HSE06 search for a lower electronic state in our DFT code (109 atoms): 32 s on one H200.", "HSE06 search for a lower electronic state in our DFT code, 4 runs (109 atoms): 1,516 to 3,685 s each on 16 vCPUs (AMD EPYC, AMD EPYC 9755).", "screened hybrid single point in our DFT code (108 atoms): 38 s on one H200.", "screened hybrid single point with a search for a lower electronic state in our DFT code, 2 runs (109 atoms): 1,739 to 1,989 s each on 16 vCPUs (AMD EPYC).", "rev-vdW-DF2 single point in our DFT code (108 atoms): 30 s on 16 vCPUs (AMD EPYC).", "rev-vdW-DF2 relaxation with a search for a lower electronic state in our DFT code, 4 runs (109 atoms): 224 to 677 s each on 16 vCPUs (AMD EPYC, AMD EPYC 9755, Intel Xeon).", "r²SCAN+rVV10 spin–orbit single point in our DFT code (108 atoms): 22 s on one H100.", "r²SCAN+rVV10 spin–orbit single point with a search for a lower electronic state in our DFT code, 4 runs (109 atoms): 451 to 1,227 s each on 32 vCPUs (AMD EPYC 9755, Intel Xeon).", "screened hybrid single point with a search for a lower electronic state in our DFT code, in which at least one calculation stopped for want of memory, 2 runs (109 atoms): 925 to 3,373 s each on 16 vCPUs (AMD EPYC, AMD EPYC 9755).", "screened hybrid single point with a search for a lower electronic state in our DFT code, 2 runs (109 atoms): 1,541 to 1,952 s each on 60 vCPUs (AMD EPYC)."]}